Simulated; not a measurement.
{"formula": "K3P", "space_group": "P6_3/mmc", "property": "lattice thermal conductivity", "of": {"temperature_K": 300}, "method": {"name": "harmonic phonons by finite displacements in r²SCAN+rVV10", "program": "Our DFT code for the forces and phonopy 4.13 for the interpolation, with our own scripts for the force constants and sums", "known_error": "In our tests of r²SCAN, 11 of 136 crystals with a measured structure had an imaginary mode, and in 7 crystals whose lowest mode was at 20i to 73i cm⁻¹, VASP's lay within 9 cm⁻¹ of it."}, "caution": "Some of these results are doubtful; see the notes after them.", "values": {"conductivity_W_per_m_K": null}, "structure": {"cell": {"a": 5.636, "c": 9.96}, "sites": [["K", "2b", 0, 0, 0.25], ["K", "4f", "1/3", "2/3", 0.5814], ["P", "2c", "1/3", "2/3", 0.25]], "relaxed_in": "r²SCAN+rVV10", "starting_structure": "a calculated one from the Materials Project"}, "ground_state": {"method": "r²SCAN+rVV10", "program": "our DFT code", "energy_above_hull_meV_per_atom": 0, "magnetic_order": "none"}, "notes_on_the_results": {"notes": ["No conductivity was calculated, since the Boltzmann equation needs every phonon to be real.", "There are imaginary modes at 1 of the 5 wavevectors that were calculated. The lowest calculated mode is 21i cm⁻¹ at K. It has 100% of its kinetic energy on K. K moves furthest. So the crystal would probably distort at 0 K, unless zero-point motion prevents it. Heat can make such a structure stable, which harmonic phonons can't show.", "The remaining notes are on the crystal's structure and ground state.", "At its size, the gap in r²SCAN+rVV10 is typically 20 to 40% too narrow, by our tests, and can be under half the real one."]}, "run_times": {"this_property": ["Our DFT code, r²SCAN+rVV10 single point, 2 runs (8 atoms): 14 s (375 k-points) and 15 s (384 k-points) on 4 vCPUs (AMD EPYC).", "Our DFT code, r²SCAN+rVV10 single point, 20 runs: from 14 s (8 atoms, 384 k-points) to 64 s (24 atoms, 5×5×5 k-mesh) on 16 vCPUs (AMD EPYC), summing to 11 min.", "Our DFT code, r²SCAN DFPT permittivity and Born charges with their ground state (8 atoms, 196 k-points, 405-point k-mesh for the density and further k-points of its own for the field's response): 39 s on 16 vCPUs (AMD EPYC).", "phonopy, phonon spectrum and thermal properties from given force constants (8 atoms): 2 s on 4 vCPUs (Intel Xeon).", "phonopy, phonon density of states from given force constants (8 atoms): 2 s on 4 vCPUs (Intel Xeon).", "Together these used 3.1 vCPU-hours."]}}